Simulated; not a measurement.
{"formula": "Ca3In2N4", "space_group": "C2/c", "property": "electric field gradients and quadrupole couplings", "method": {"name": "r²SCAN", "program": "dft", "known_error": "In our tests on 74 crystals, 83 quadrupole couplings of various elements lay typically 10% from the measured ones, and within 25% four times in five, though small ones can be far off."}, "notes": ["The gradients are for atoms at rest. Vzz is the tensor's principal value of largest size. A coupling is the size of eQVzz/h, for the isotope's tabulated quadrupole moment Q (Stone, IAEA, INDC(NDS)-0833, 2021). A site's number counts its element's sites in the structure's order.", "Spin–orbit coupling is left out, which can move the gradients at and beside In. In our tests it moved some heavy elements' by next to nothing, and Bi's in Bi₂Se₃ by over half.", "The remaining notes are on the crystal's structure and ground state.", "The gap in r²SCAN is typically 20 to 30% too narrow, by our tests."], "values": {"sites": {"Ca1": {"Vzz_1e21_V_per_m2": -4.66, "asymmetry": 0.17, "isotope": "43Ca", "quadrupole_coupling_size_MHz": 4.6, "highest_NQR_line_MHz": 0.983}, "Ca2": {"Vzz_1e21_V_per_m2": 4.33, "asymmetry": 0.28, "isotope": "43Ca", "quadrupole_coupling_size_MHz": 4.27, "highest_NQR_line_MHz": 0.908}, "In": {"Vzz_1e21_V_per_m2": 7.24, "asymmetry": 0.47, "Vzz_axis": "at 76° to its shortest bond (to N)", "isotope": "115In", "quadrupole_coupling_size_MHz": 135, "highest_NQR_line_MHz": 22.1}, "N1": {"Vzz_1e21_V_per_m2": -2.71, "asymmetry": 0.09, "isotope": "14N", "quadrupole_coupling_size_MHz": 1.34, "highest_NQR_line_MHz": 1.04}, "N2": {"Vzz_1e21_V_per_m2": 3.38, "asymmetry": 0.57, "isotope": "14N", "quadrupole_coupling_size_MHz": 1.67, "highest_NQR_line_MHz": 1.49}}}, "structure": {"cell": {"a": 10.938, "b": 8.686, "c": 5.939, "beta": 90.38}, "sites": [["Ca", "4e", 0, 0.1117, 0.25], ["Ca", "8f", 0.111, 0.3677, 0.9501], ["In", "8f", 0.2005, 0.1203, 0.6151], ["N", "8f", 0.1083, 0.3362, 0.4903], ["N", "8f", 0.1496, 0.0946, 0.9608]], "relaxed_in": "r²SCAN", "starting_structure": "a calculated one from the Alexandria database"}, "ground_state": {"method": "r²SCAN", "program": "dft", "energy_above_hull_meV_per_atom": 91, "magnetic_order": "none"}, "notes_on_the_results": {"notes": ["By Löwdin's projections, In's p orbital along the axis of Vzz holds 0.52 electrons, and the two across it 0.51 each on average. These counts move charge from anions to cations, so they compare only between sites with like neighbours, and to about 0.03 electron. In our tests an imbalance of under 0.2 electron followed the gradient poorly."]}, "run_times": {"this_property": ["r²SCAN single point with electric field gradients (18 atoms, 147 k-points): 8 s on 16 vCPUs (AMD EPYC).", "r²SCAN single point (18 atoms, 147 k-points): 10 s on 16 vCPUs (AMD EPYC).", "Together these used 4.8 vCPU-minutes."]}}